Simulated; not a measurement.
{"material": "amorphous Ti₀.₈Si₀.₂O₂ on monolayer MoS₂", "family": "amorphous insulators on monolayer channels", "design": {"channel": "MoS2", "host": "Ti", "guest": "Si", "share": 0.2, "nitrogen": 0}, "what": "one periodic stack of amorphous Ti₀.₈Si₀.₂O₂ and monolayer MoS₂, with two interfaces", "formula": "Mo12Ti32H8O84S24Si8", "method": "A stack is periodic, with one perfect trigonal prismatic sheet of 12 formula units between the two faces of a film of the insulator. The film was melted and quenched alone by the learned potential PET-MAD, with every mass set to 25 u, and four hydrogens on each face, which extra anions balance (two H₂O in an oxide). Restraints kept it within 21 Å, the anions apart, and each hydrogen on an anion near its face. That potential, with D3's dispersion, laid the sheet on the film and set the stack's height. Then r²SCAN+rVV10 relaxed its atoms for up to about eight steps at Γ, and r²SCAN at one other k-point lined up the sheet and the film's middle by the potentials at their atoms. The insulator's edges are medians over 6 cells of the glass alone, which PET-MAD quenched and r²SCAN relaxed. They are from PBE0 with 1/ε∞ of exact exchange, in one snapshot of PET-MAD's zero-point and 300 K vibrations. The sheet is cut from the 2H crystal, as r²SCAN+rVV10 relaxes that. Its edges are the free sheet's in HSE06, each moved as spin–orbit coupling moves r²SCAN's. The code is our DFT code, but for the crystal, the spin–orbit shifts and the glass's ε∞, which are VASP's.", "check_against_measurements": {"summary": "This method failed its check, against 20 barriers for holes by photoemission on MoS₂ and WS₂ of one or more layers. A change of insulator was 1.31 eV off (root mean square), where 0.5 was allowed and predicting no change gives 1.28. The values were 1.0 eV off, and the worst, one each of TiO₂ and ZnO, 2.5 eV. Three changes of channel on silica were 0.95 eV off, against 0.57. Six conduction edges by internal photoemission were from 0.4 eV too low to 1.4 eV too high. These figures are from before hydrogen was tethered to the anions in the melt. The channel's gap, which the barrier for electrons subtracts, is unchecked, as are the density, the permittivity and the bonds.", "properties": {}}, "caveats": ["The barriers rest on the dipoles of the film's faces, which the potential and the assumed amount of hydrogen set, and the standard errors leave that out. The potential feels no long-range field, and nothing keeps a film unpolarised. So a stack's barriers are for the film's middle, between faces whose own can differ by 2 eV. An insulator that is grown on a sheet may meet it quite differently, and its screening of the sheet's gap isn't included.", "A stack has a gap if r²SCAN gives it over 0.3 eV at its one k-point. The others are averaged in, and the mean is unsound if they are the majority.", "By our own rule, a cell is partly crystallised if its cations' strongest Bragg peak is over half a perfect crystal's. Glassy ones have 0.15 to 0.4 of it, and some lie between.", "The hybrid's gaps of these glasses can miss those of real films by about 2 eV either way. Silica's is 9.9 eV against a measured 8.9 (Afanas'ev and Stesmans, 2000).", "The quick quench leaves defects in some films, such as molecules of water, or silicon with under four anions."], "against_photoemission": "This very pair wasn't compared. In the check's TiO₂ on monolayer MoS₂, the barrier for holes is within 0.1 eV of one group's measured value. In the check's TiO₂ on multilayer MoS₂, the barrier for holes is 2.49 eV above one group's measured value. Those two groups' measurements conflict by about 2.5 eV, once the calculated change with thickness is allowed for. This design may miss by another amount.", "this_stack": {"electron_barrier_ev": 0.829, "hole_barrier_ev": 2.338, "r2scan_gap_at_one_k_point_ev": 1.906}, "mean_of_all_stacks": {"electron_barrier_ev": 0.691, "hole_barrier_ev": 2.478, "percent_with_a_gap": 100.0}, "partly_crystallised": false, "strongest_bragg_peak_of_the_cations": 0.219, "closest_pair_across_without_hydrogen": {"atoms": "S–O", "angstrom": 3.02}, "hydrogens_on_no_anion": 0, "oxygens_with_two_or_more_hydrogens": 2, "silicons_with_under_four_anions": 0, "quench_ps": 13.8, "structure_from_learned_potential": {"lattice_angstrom": [[11.0, 0.0, 0.0], [-5.5, 9.526, 0.0], [0.0, 0.0, 24.836]], "sites_fractional": [["Mo", 0.1309, 0.6469, 0.0676], ["S", 0.7962, 0.3119, 0.0061], ["S", 0.7979, 0.314, 0.1313], ["Mo", 0.297, 0.9797, 0.0693], ["S", 0.9628, 0.6466, 0.0056], ["S", 0.9647, 0.6459, 0.1301], ["Mo", 0.1303, 0.1461, 0.0697], ["S", 0.7966, 0.8136, 0.007], ["S", 0.7984, 0.8136, 0.1322], ["Mo", 0.2969, 0.4787, 0.0694], ["S", 0.9642, 0.1451, 0.0067], ["S", 0.9645, 0.148, 0.132], ["Mo", 0.4631, 0.8128, 0.0701], ["S", 0.1316, 0.479, 0.0056], ["S", 0.1296, 0.4817, 0.1301], ["Mo", 0.4621, 0.3117, 0.0695], ["S", 0.1311, 0.9805, 0.0067], ["S", 0.1305, 0.9798, 0.1318], ["Mo", 0.6305, 0.6468, 0.0699], ["S", 0.2957, 0.311, 0.0072], ["S", 0.2964, 0.3128, 0.1324], ["Mo", 0.7978, 0.9801, 0.0697], ["S", 0.4642, 0.6467, 0.0081], ["S", 0.463, 0.6458, 0.1326], ["Mo", 0.6298, 0.1463, 0.0694], ["S", 0.2992, 0.8147, 0.0063], ["S", 0.295, 0.812, 0.1318], ["Mo", 0.7965, 0.4792, 0.0684], ["S", 0.4634, 0.1465, 0.0068], ["S", 0.4633, 0.146, 0.1321], ["Mo", 0.9641, 0.8135, 0.0688], ["S", 0.6286, 0.4795, 0.007], ["S", 0.6294, 0.4789, 0.1314], ["Mo", 0.9639, 0.3126, 0.0685], ["S", 0.6292, 0.9788, 0.0077], ["S", 0.6307, 0.9805, 0.1324], ["O", 0.7125, 0.0341, 0.5342], ["O", 0.8014, 0.8943, 0.6038], ["O", 0.5017, 0.7522, 0.8915], ["O", 0.487, 0.4832, 0.5329], ["O", 0.2421, 0.8533, 0.4538], ["O", 0.9081, 0.8336, 0.4276], ["Ti", 0.0008, 0.019, 0.4516], ["Ti", 0.4114, 0.8033, 0.5492], ["Ti", 0.6231, 0.7386, 0.3324], ["Ti", 0.8782, 0.0253, 0.8438], ["Ti", 0.0801, 0.5452, 0.3698], ["O", 0.9806, 0.222, 0.5921], ["O", 0.3232, 0.9967, 0.6455], ["Si", 0.5221, 0.1811, 0.7381], ["O", 0.102, 0.4161, 0.6685], ["O", 0.5006, 0.5994, 0.8092], ["Ti", 0.7922, 0.4244, 0.4437], ["O", 0.5608, 0.6496, 0.2669], ["O", 0.6622, 0.2981, 0.7687], ["O", 0.4344, 0.8716, 0.8014], ["O", 0.3998, 0.4277, 0.7163], ["Ti", 0.3793, 0.8421, 0.4174], ["O", 0.1944, 0.4388, 0.3427], ["Ti", 0.9149, 0.7993, 0.5701], ["Ti", 0.8219, 0.4584, 0.787], ["Ti", 0.868, 0.6883, 0.7103], ["O", 0.8104, 0.8117, 0.6988], ["Ti", 0.3419, 0.1907, 0.2919], ["Ti", 0.9171, 0.0398, 0.7121], ["O", 0.0742, 0.1555, 0.6729], ["O", 0.9918, 0.7162, 0.5179], ["O", 0.6951, 0.9518, 0.8026], ["O", 0.1594, 0.4206, 0.2388], ["Ti", 0.0305, 0.3268, 0.796], ["O", 0.57, 0.357, 0.596], ["O", 0.9574, 0.3605, 0.4007], ["Si", 0.398, 0.5097, 0.5794], ["O", 0.211, 0.4088, 0.454], ["O", 0.9667, 0.9932, 0.7769], ["Si", 0.6314, 0.4836, 0.5495], ["O", 0.2356, 0.6372, 0.4094], ["O", 0.3523, 0.6142, 0.5548], ["O", 0.1575, 0.0139, 0.4593], ["O", 0.4854, 0.2432, 0.6851], ["O", 0.463, 0.0326, 0.5439], ["O", 0.4806, 0.6953, 0.3817], ["O", 0.503, 0.3469, 0.2675], ["O", 0.6937, 0.6205, 0.3398], ["Ti", 0.6423, 0.8004, 0.6461], ["O", 0.4089, 0.4729, 0.903], ["O", 0.4763, 0.0185, 0.8847], ["O", 0.7108, 0.4678, 0.497], ["O", 0.4349, 0.4268, 0.3943], ["O", 0.1148, 0.6379, 0.3079], ["O", 0.9199, 0.9292, 0.5202], ["Ti", 0.3538, 0.9696, 0.8283], ["O", 0.4836, 0.8371, 0.4801], ["O", 0.8736, 0.6643, 0.7922], ["Si", 0.4782, 0.3064, 0.4046], ["O", 0.2656, 0.366, 0.6048], ["O", 0.9545, 0.5958, 0.4092], ["O", 0.1638, 0.8808, 0.8393], ["Si", 0.1098, 0.2937, 0.6348], ["O", 0.1992, 0.2301, 0.2866], ["O", 0.0232, 0.2089, 0.8491], ["O", 0.0675, 0.9113, 0.6081], ["Ti", 0.8558, 0.0919, 0.3534], ["O", 0.7234, 0.9748, 0.6914], ["O", 0.9538, 0.683, 0.6494], ["Ti", 0.044, 0.7915, 0.43], ["O", 0.3879, 0.1854, 0.3606], ["O", 0.5429, 0.0528, 0.7184], ["Ti", 0.0041, 0.8508, 0.8068], ["O", 0.7195, 0.4512, 0.8603], ["Ti", 0.0282, 0.3466, 0.4665], ["O", 0.2099, 0.4705, 0.7807], ["Si", 0.1237, 0.3229, 0.2922], ["O", 0.7544, 0.9218, 0.3213], ["O", 0.4286, 0.239, 0.4637], ["O", 0.4933, 0.7373, 0.7145], ["O", 0.001, 0.0976, 0.3856], ["O", 0.0667, 0.8523, 0.7303], ["O", 0.7983, 0.5779, 0.2397], ["O", 0.3041, 0.1277, 0.5532], ["O", 0.0012, 0.5271, 0.5919], ["O", 0.0346, 0.504, 0.4955], ["O", 0.9223, 0.1919, 0.7476], ["O", 0.3971, 0.1153, 0.7835], ["Ti", 0.6483, 0.0719, 0.4697], ["O", 0.6849, 0.5275, 0.7059], ["Ti", 0.5334, 0.4303, 0.6695], ["Ti", 0.0419, 0.5482, 0.6633], ["O", 0.5299, 0.8403, 0.6089], ["O", 0.1941, 0.7146, 0.6734], ["Ti", 0.2088, 0.8443, 0.3082], ["O", 0.5153, 0.5833, 0.6293], ["O", 0.2258, 0.7532, 0.5534], ["O", 0.0602, 0.7925, 0.2448], ["O", 0.3649, 0.8725, 0.3453], ["O", 0.7679, 0.2641, 0.4758], ["O", 0.7302, 0.0509, 0.4107], ["O", 0.9554, 0.23, 0.3016], ["O", 0.1097, 0.8559, 0.3615], ["O", 0.4837, 0.0455, 0.4377], ["Ti", 0.1484, 0.8568, 0.6632], ["Ti", 0.4286, 0.1339, 0.5976], ["Ti", 0.3418, 0.0589, 0.4874], ["O", 0.9295, 0.4043, 0.8217], ["O", 0.754, 0.0207, 0.8961], ["Ti", 0.6324, 0.5322, 0.2754], ["Ti", 0.5792, 0.9309, 0.8669], ["O", 0.92, 0.5076, 0.7241], ["O", 0.9726, 0.1631, 0.4885], ["Si", 0.5187, 0.6195, 0.8736], ["Ti", 0.8732, 0.0567, 0.5554], ["Ti", 0.329, 0.5106, 0.3981], ["O", 0.647, 0.3652, 0.3968], ["Ti", 0.5767, 0.9185, 0.7423], ["O", 0.6731, 0.6472, 0.8925], ["O", 0.9134, 0.8879, 0.8659], ["Si", 0.0669, 0.6268, 0.5398], ["O", 0.289, 0.0163, 0.269], ["Ti", 0.3859, 0.559, 0.7517], ["O", 0.7459, 0.6297, 0.577], ["H", 0.8041, 0.5081, 0.2182], ["H", 0.9628, 0.7122, 0.2453], ["H", 0.1566, 0.5057, 0.2453], ["H", 0.0628, 0.8689, 0.2248], ["H", 0.7025, 0.5266, 0.8742], ["H", 0.3178, 0.4172, 0.8869], ["H", 0.6449, 0.3616, 0.8723], ["H", 0.7578, 0.7384, 0.8854]]}, "structure_after_r2scan": {"lattice_angstrom": [[11.0, 0.0, 0.0], [-5.5, 9.526, 0.0], [0.0, 0.0, 24.836]], "sites_fractional": [["Mo", 0.0923, 0.6648, 0.0669], ["S", 0.7579, 0.3301, 0.0055], ["S", 0.7585, 0.3308, 0.1313], ["Mo", 0.2584, 0.9973, 0.0683], ["S", 0.9239, 0.6642, 0.0044], ["S", 0.9268, 0.6653, 0.1293], ["Mo", 0.0914, 0.1641, 0.0692], ["S", 0.7571, 0.8314, 0.0057], ["S", 0.7592, 0.831, 0.1317], ["Mo", 0.2579, 0.4968, 0.0691], ["S", 0.9255, 0.164, 0.006], ["S", 0.9253, 0.1651, 0.132], ["Mo", 0.4249, 0.8305, 0.0687], ["S", 0.0923, 0.4963, 0.005], ["S", 0.091, 0.4998, 0.1307], ["Mo", 0.4244, 0.33, 0.0691], ["S", 0.0919, 0.9986, 0.0054], ["S", 0.0911, 0.996, 0.1314], ["Mo", 0.5915, 0.6642, 0.0691], ["S", 0.2572, 0.3296, 0.0064], ["S", 0.2584, 0.3304, 0.1322], ["Mo", 0.7588, 0.9979, 0.0691], ["S", 0.424, 0.6629, 0.0068], ["S", 0.4244, 0.6639, 0.1321], ["Mo", 0.5909, 0.1636, 0.0686], ["S", 0.2603, 0.8322, 0.0048], ["S", 0.2574, 0.8299, 0.1309], ["Mo", 0.7585, 0.4976, 0.0684], ["S", 0.4249, 0.1646, 0.0056], ["S", 0.4241, 0.1628, 0.1317], ["Mo", 0.9246, 0.8311, 0.0677], ["S", 0.5913, 0.4967, 0.0067], ["S", 0.5918, 0.4972, 0.132], ["Mo", 0.9254, 0.3309, 0.0684], ["S", 0.5924, 0.9969, 0.0062], ["S", 0.5912, 0.9973, 0.1318], ["O", 0.7176, 0.016, 0.5318], ["O", 0.8095, 0.8838, 0.6045], ["O", 0.5323, 0.7619, 0.8904], ["O", 0.4948, 0.474, 0.5333], ["O", 0.2464, 0.8459, 0.4544], ["O", 0.9082, 0.8211, 0.4298], ["Ti", 0.0038, 0.0085, 0.4514], ["Ti", 0.418, 0.7958, 0.5469], ["Ti", 0.6224, 0.7172, 0.3268], ["Ti", 0.907, 0.0435, 0.838], ["Ti", 0.082, 0.5364, 0.3715], ["O", 0.9887, 0.2171, 0.5898], ["O", 0.3426, 0.9974, 0.6462], ["Si", 0.5487, 0.1943, 0.7437], ["O", 0.1004, 0.4067, 0.6693], ["O", 0.5213, 0.6001, 0.8093], ["Ti", 0.7942, 0.4095, 0.4424], ["O", 0.5632, 0.6343, 0.2607], ["O", 0.6814, 0.3183, 0.7758], ["O", 0.4527, 0.8764, 0.8002], ["O", 0.4124, 0.4279, 0.7155], ["Ti", 0.3813, 0.8352, 0.4155], ["O", 0.1914, 0.4257, 0.343], ["Ti", 0.9241, 0.7923, 0.5732], ["Ti", 0.8489, 0.4695, 0.7929], ["Ti", 0.8851, 0.6903, 0.7124], ["O", 0.8374, 0.8222, 0.7033], ["Ti", 0.336, 0.1758, 0.2908], ["Ti", 0.9284, 0.0329, 0.714], ["O", 0.078, 0.1531, 0.6728], ["O", 0.0004, 0.7108, 0.518], ["O", 0.7119, 0.94, 0.8002], ["O", 0.1486, 0.4073, 0.2389], ["Ti", 0.0554, 0.3313, 0.7974], ["O", 0.5763, 0.3462, 0.5957], ["O", 0.9578, 0.3542, 0.4033], ["Si", 0.4062, 0.5044, 0.5789], ["O", 0.2126, 0.397, 0.453], ["O", 0.0078, 0.0043, 0.7757], ["Si", 0.6392, 0.4734, 0.5495], ["O", 0.2415, 0.629, 0.4091], ["O", 0.362, 0.6082, 0.5522], ["O", 0.1629, 0.0083, 0.4579], ["O", 0.509, 0.251, 0.6902], ["O", 0.4739, 0.0257, 0.5416], ["O", 0.4817, 0.6784, 0.376], ["O", 0.4961, 0.3276, 0.2637], ["O", 0.6858, 0.5937, 0.3343], ["Ti", 0.6453, 0.7968, 0.6457], ["O", 0.4326, 0.4833, 0.9054], ["O", 0.4985, 0.0209, 0.8845], ["O", 0.7164, 0.4554, 0.4968], ["O", 0.4348, 0.4132, 0.3926], ["O", 0.1129, 0.6238, 0.3087], ["O", 0.934, 0.9235, 0.5224], ["Ti", 0.3732, 0.9724, 0.8302], ["O", 0.4879, 0.8281, 0.4775], ["O", 0.8911, 0.6698, 0.7942], ["Si", 0.4801, 0.2942, 0.4026], ["O", 0.2715, 0.3639, 0.6053], ["O", 0.9562, 0.5858, 0.4108], ["O", 0.1828, 0.883, 0.8419], ["Si", 0.1142, 0.2899, 0.6341], ["O", 0.1959, 0.2197, 0.2863], ["O", 0.0608, 0.2223, 0.8505], ["O", 0.0835, 0.9094, 0.6082], ["Ti", 0.8556, 0.0688, 0.3516], ["O", 0.7367, 0.9732, 0.6896], ["O", 0.9651, 0.6845, 0.6496], ["Ti", 0.0447, 0.7798, 0.4325], ["O", 0.3894, 0.1724, 0.359], ["O", 0.5838, 0.0751, 0.7241], ["Ti", 0.0265, 0.8574, 0.808], ["O", 0.7817, 0.4791, 0.8715], ["Ti", 0.0325, 0.337, 0.4676], ["O", 0.2305, 0.4795, 0.7785], ["Si", 0.1191, 0.3112, 0.2923], ["O", 0.7608, 0.8999, 0.3186], ["O", 0.4332, 0.2297, 0.4625], ["O", 0.5108, 0.7391, 0.7136], ["O", 0.0041, 0.0817, 0.3841], ["O", 0.0885, 0.847, 0.7309], ["O", 0.7985, 0.548, 0.2385], ["O", 0.311, 0.1159, 0.5524], ["O", 0.0029, 0.5218, 0.5924], ["O", 0.0463, 0.4981, 0.4965], ["O", 0.9278, 0.1735, 0.7601], ["O", 0.4184, 0.1198, 0.7863], ["Ti", 0.6521, 0.0578, 0.4685], ["O", 0.6987, 0.5371, 0.7043], ["Ti", 0.5466, 0.4293, 0.67], ["Ti", 0.0483, 0.5452, 0.6637], ["O", 0.5366, 0.8367, 0.6074], ["O", 0.2057, 0.7087, 0.6708], ["Ti", 0.2043, 0.8301, 0.3082], ["O", 0.5242, 0.5816, 0.6281], ["O", 0.2329, 0.746, 0.5538], ["O", 0.0526, 0.7737, 0.2462], ["O", 0.3643, 0.8604, 0.3436], ["O", 0.7685, 0.2499, 0.4759], ["O", 0.733, 0.037, 0.4087], ["O", 0.9514, 0.2159, 0.3033], ["O", 0.1099, 0.8416, 0.3631], ["O", 0.488, 0.0359, 0.4355], ["Ti", 0.1645, 0.8552, 0.6629], ["Ti", 0.4413, 0.1265, 0.595], ["Ti", 0.3465, 0.0496, 0.4859], ["O", 0.9555, 0.4082, 0.8238], ["O", 0.7826, 0.0448, 0.8893], ["Ti", 0.6288, 0.5111, 0.2687], ["Ti", 0.605, 0.9383, 0.8648], ["O", 0.9351, 0.5146, 0.7266], ["O", 0.9749, 0.1507, 0.4876], ["Si", 0.5431, 0.6246, 0.8736], ["Ti", 0.8802, 0.0465, 0.5553], ["Ti", 0.331, 0.4994, 0.3965], ["O", 0.6491, 0.3523, 0.3957], ["Ti", 0.5953, 0.9224, 0.7432], ["O", 0.6978, 0.6531, 0.8923], ["O", 0.9314, 0.9002, 0.8632], ["Si", 0.0736, 0.6198, 0.5402], ["O", 0.2804, 0.0011, 0.2686], ["Ti", 0.407, 0.5628, 0.7519], ["O", 0.7555, 0.6183, 0.5771], ["H", 0.8011, 0.4786, 0.2153], ["H", 0.9587, 0.6878, 0.2445], ["H", 0.141, 0.4901, 0.2448], ["H", 0.052, 0.8486, 0.2262], ["H", 0.7457, 0.5434, 0.882], ["H", 0.3401, 0.4246, 0.8909], ["H", 0.7443, 0.3991, 0.8955], ["H", 0.7798, 0.7466, 0.8856]]}, "definitions": "The barrier for holes is the channel's valence edge less the insulator's, and that for electrons is the insulator's conduction edge less the channel's. By our own rule, the glass's valence edge passes over one filled level for every 20 anions, which in oxides usually puts it 0.2 to 0.7 eV under the highest, and with nitrogen can put it further. Its conduction edge passes over up to as many empty levels that are spread over fewer than ten atoms.", "run_times": ["r²SCAN and HSE06 on the channel in our DFT code, 2 runs (3 to 12 atoms): 8 to 30 s each on 16 vCPUs (AMD EPYC, Intel Xeon).", "melt, quench and vibrations of the glass with PET-MAD, 6 runs (105 atoms): 2,420 to 3,205 s each on 4 vCPUs (AMD EPYC).", "r²SCAN relaxation of the glass in our DFT code, 6 runs (105 atoms): 201 to 1,240 s each on 16 vCPUs (AMD EPYC, Intel Xeon).", "levels of the glass in our DFT code, once with HSE06 and twice with dielectric-dependent PBE0, 6 runs (105 atoms): 332 to 901 s each on 16 vCPUs (AMD EPYC, Intel Xeon).", "melt and quench of the film with PET-MAD, 16 runs (132 atoms): 990 to 1,675 s each on 4 vCPUs (AMD EPYC, Intel Xeon).", "relaxation of the sheet on the film with PET-MAD and D3, 16 runs (168 atoms): 290 to 605 s each on 4 vCPUs (AMD EPYC, Intel Xeon).", "r²SCAN+rVV10 relaxation of the stack in our DFT code, 16 runs (168 atoms): 79 to 251 s each on 16 vCPUs (AMD EPYC, Intel Xeon)."]}